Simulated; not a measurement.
{"formula": "Sc3MgAu4", "space_group": "R-3m", "property": "orbital make-up of the electronic states", "method": {"name": "r²SCAN, with Löwdin's projections of the states", "program": "our DFT code", "known_error": "In our tests on 61 crystals, our DFT code and VASP agreed within 0.05 eV on a centre and 1 point on a share nine times in ten, but another choice of orbitals often changes a share by 10 to 60% of itself, and typically moves a centre by 0.1 eV, or by 0.3 for an early metal's d and 0.7 for a metal's p."}, "notes": ["Our DFT code projects the states on free atoms' orbitals, made orthogonal by Löwdin's method, and our own script averages over energy, so counts and shares are approximate.", "A shell's centre is the mean energy of the middle 80% of its filled states, over all its element's atoms, and its marks are the means around their 10% and 90% points. Its count includes its share of the bonds, so a formally empty shell has one too.", "Energies are from the Fermi level, and states are counted down to −12 eV, or −17 for Sc 3d. A shell may have gaps between its marks, so its centre is a mean and needn't be a level. Weight in a distant band can pull a mark far out, and the centre too.", "Densities of states are of both spins, and are converged to about 5%, except beside narrow peaks and in dips. Those at the Fermi level are averaged over about 0.1 eV, so beside a steep edge they take in its tail.", "The rest of the states lies in shells that aren't named, such as most elements' outer s, or in no orbital, as between the atoms. Most metals' empty p shells aren't projected on, so their neighbours' counts and shares take in part of that weight.", "The d shell of Sc is wide enough to take in part of the neighbours' states, so its weight in the filled states and at the Fermi level can be too high.", "These states are calculated without spin–orbit coupling, which would split Au 5d."], "values": {"filled_shells": {"Sc 3d": {"electrons_per_atom": 1.9, "centre_eV": -2.52, "lower_mark_eV": -5.9, "upper_mark_eV": -0.3}, "Au 5d": {"electrons_per_atom": 9.6, "centre_eV": -5.19, "lower_mark_eV": -6.0, "upper_mark_eV": -4.1}}, "states_at_the_fermi_level_per_eV_per_atom": 0.48, "mean_states_per_eV_per_atom_in_ranges_from_the_fermi_level": {"−1.5 to 0 eV": 0.48, "−0.3 to 0 eV": 0.47, "0 to 0.3 eV": 0.57, "0 to 1.5 eV": 0.8}, "shares_at_the_fermi_level_percent": {"Sc 3d": 59, "Au 5d": 8, "the rest": 33}, "states_at_the_fermi_level_per_eV_per_atom_of_its_element": {"Sc 3d": 0.75, "Au 5d": 0.075}}, "structure": {"cell": {"a": 4.746, "c": 23.336}, "sites": [["Sc", "3a", 0, 0, 0], ["Sc", "6c", 0, 0, 0.2464], ["Mg", "3b", 0, 0, 0.5], ["Au", "6c", 0, 0, 0.1223], ["Au", "6c", 0, 0, 0.3704]], "relaxed_in": "r²SCAN", "starting_structure": "a calculated one from the Alexandria database"}, "ground_state": {"method": "r²SCAN", "program": "our DFT code", "energy_above_hull_meV_per_atom": 0, "magnetic_order": "none"}, "notes_on_the_results": {"notes": ["Within 1.5 eV of the Fermi level the density of states, per eV and atom and averaged over about 0.1 eV, is highest (1.12) at +1.30 eV. Within 1.5 eV of the Fermi level it is lowest (0.23) at the lower end of that range."]}, "run_times": {"this_property": ["Our DFT code, r²SCAN single point with density of states (8 atoms, 9×9×9 k-mesh, 16×16×16 k-mesh for the density of states): 25 s on 16 vCPUs (AMD EPYC)."]}}